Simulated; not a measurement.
{"formula": "La2FeZnN", "space_group": "P4/mmm", "property": "magnetocrystalline anisotropy and orbital moments", "method": {"name": "r²SCAN with spin–orbit coupling, in the projected form, by second variation, summed by tetrahedra", "program": "dft", "known_error": "On 20 ferromagnetic metals in our tests, given their measured structures and orders, it had the measured easy direction for 16 and the anisotropy constant within a factor of two for 10, but another order can reverse its sign. r²SCAN has no unique form for spins that can tilt. On 60 random magnets with small cells, in the DFT code but with smearing, older PAW data and coarser k-meshes, the spin–orbit part in its multicollinear form, which we trust less, differed from the projected form's by a median of 21%, and had the other sign for 6. In the projected form, second variation came within 10% of self-consistent runs for 56 of the 58 of those that had both."}, "notes": ["In the calculated order, spins are opposed in all of the Fe–Fe pairs at 3.68 Å and in none at 5.32 Å. The real crystal's pattern can be another.", "The anisotropy is for 0 K, and includes the dipolar energy. We haven't tested the orbital moments against measurements.", "The remaining notes are on the crystal's structure and ground state.", "r²SCAN can give a metal moments that are too large, or that the real one lacks, and can choose the wrong order.", "r²SCAN puts the magnetic metals Cr, Fe and Co too low in energy beside many of their compounds, so this crystal's energy above the hull may be too high."], "caution": "Some of these results are doubtful; see the notes after them.", "structure": {"cell": {"a": 5.317, "c": 3.681}, "sites": [["La", "2e", 0, 0.5, 0.5], ["Fe", "1a", 0, 0, 0], ["Zn", "1c", 0.5, 0.5, 0], ["N", "1b", 0, 0, 0.5]], "relaxed_in": "r²SCAN", "starting_structure": "a calculated one from the Alexandria database"}, "values": {"anisotropy_constant_MJ_per_m3": 0.037, "anisotropy_energy_meV_per_magnetic_atom": 0.024, "easy_axis": "c", "direction_is_clear_of_the_k_point_error": true, "orbital_moments_μB": {"spins along c": {"Fe": 0.062}, "spins along a": {"Fe": 0.036}}}, "ground_state": {"method": "r²SCAN", "program": "dft", "energy_above_hull_meV_per_atom": 79, "magnetic_order": "antiferromagnetic"}, "notes_on_the_results": {"notes": ["Spin–orbit coupling is added to the collinear state by second variation. In r²SCAN the spin moments within atomic spheres are Fe ±2.22, Zn ±0.06 μB.", "The easy axis is c. Spins at right angles to it, along a, cost 0.0242 meV per magnetic atom more, so K = 0.0373 MJ/m³, to within about 0.0060 from the k-points and how they are summed.", "In meV per magnetic atom, the energy along a less that along c is made of +0.0374 from spin–orbit coupling in second variation with smearing, +0.0007 from removing the smearing and −0.0138 from the dipolar fields between the atoms (without a sample's shape). Half the change in each element's spin–orbit energy is La −0.0921, Fe +0.1423, Zn −0.0074, N −0.0092. That splits what two elements cause together equally between them, and would add up to the first part if second order were exact.", "Orbital moments are means over a site's atoms, projected on orthogonalised (Löwdin) atomic orbitals, in second variation, and positive where parallel to the atom's spin.", "The elements' parts nearly cancel, so second variation may be far off a self-consistent result.", "The dipolar part is summed over the spin density of the run without spin–orbit coupling. It leaves out each atom's field on itself, taking an atom to be all the points that lie nearest to it. With touching spheres as the atoms, it would be −0.0228 meV per magnetic atom, in place of −0.0138.", "In its projected form, r²SCAN sees the spin density only along the direction that is being tested, so a tilt of the spins away from that direction has no exchange field.", "The finest k-mesh has 1,960 points. The directions' energies are summed on it by tetrahedra, which have no smearing but converge more slowly with the k-mesh. The density, the spin and orbital moments and the elements' shares have a Gaussian smearing of 0.1 eV. The PAW data and the cutoff, of 561 eV, are the defaults of the DFT code."]}, "run_times": {"this_property": ["r²SCAN single point (10 atoms, 245 k-points, spin-polarised): 44 s on 4 vCPUs (Intel Xeon).", "NumPy and SciPy, dipolar sum over the spin density: 8 s on 4 vCPUs (Intel Xeon).", "r²SCAN single point with force-theorem magnetic anisotropy, continued from the converged state (10 atoms, 245 k-points, 1,960-point k-mesh for the non-self-consistent bands, spin-polarised): 8.3 min on 4 vCPUs (Intel Xeon).", "Together these used 37 vCPU-minutes."]}}